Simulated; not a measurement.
{"formula": "Li8N2Te", "space_group": "I4_1md", "property": "Raman spectrum", "method": {"name": "harmonic modes at Γ, from force constants, Born charges and Raman tensors by perturbation theory in r²SCAN, with Placzek's formula for a powder's areas at 532 nm and 300 K, off resonance", "program": "The DFT code, with our own scripts for the modes, their symmetries and their areas", "known_error": "In our tests on 40 insulators, half of 110 measured Raman lines were met within 1.4%, and nine in ten within 7%; the line of largest area was the one that is measured strongest in 8 of 10 crystals (whose spectra we took from memory), and no efficiency was set against a measured one."}, "notes": ["Strongest means of largest area. Widths aren't calculated, and a narrow line may stand taller.", "Only a few kinds of bond are examined in naming a mode's motion, so it may also stretch others.", "Polar modes are given at their transverse frequencies, with only the Raman area that is scattered within about 15 cm⁻¹ of those. Their longitudinal and oblique waves scatter at other frequencies, and are left out of the lines, the total and the shares.", "Stability away from Γ wasn't calculated.", "The values leave out spin–orbit coupling.", "The remaining notes are on the crystal's structure and ground state.", "The gap in r²SCAN is typically 20 to 30% too narrow, by our tests."], "structure": {"cell": {"a": 7.167, "c": 10.191}, "sites": [["Li", "4a", 0, 0, 0], ["Li", "4a", 0, 0, 0.4178], ["Li", "8b", 0, 0.1542, 0.1845], ["Li", "16c", 0.1861, 0.2456, 0.5476], ["N", "8b", 0, 0.269, 0.3759], ["Te", "4a", 0, 0, 0.7296]], "relaxed_in": "r²SCAN", "starting_structure": "a calculated one from the Materials Project"}, "values": {"lines_allowed_by_symmetry": 41, "strongest_line_cm-1": 583, "strongest_line_percent_of_area": 20, "strongest_line_efficiency_1e-9_per_cm_per_sr": 220, "total_efficiency_1e-9_per_cm_per_sr": 1100, "lines": [{"frequency_cm-1": 78, "symmetry": "E", "area_percent_of_strongest": 7, "kinetic_energy_and_motion": "Te 69%, Li 29%"}, {"frequency_cm-1": 102, "symmetry": "E", "area_percent_of_strongest": 36, "kinetic_energy_and_motion": "Li 76%, Te 22%"}, {"frequency_cm-1": 103, "symmetry": "B1", "area_percent_of_strongest": "<1", "kinetic_energy_and_motion": "Te 99%"}, {"frequency_cm-1": 112, "symmetry": "E", "area_percent_of_strongest": 9, "kinetic_energy_and_motion": "Li 43%, Te 42%"}, {"frequency_cm-1": 132, "symmetry": "A1", "area_percent_of_strongest": "<1", "kinetic_energy_and_motion": "Li 47%, Te 37%, N 15%"}, {"frequency_cm-1": 187, "symmetry": "E", "area_percent_of_strongest": 12, "kinetic_energy_and_motion": "Li 94%"}, {"frequency_cm-1": 190, "symmetry": "B2", "area_percent_of_strongest": "<1", "kinetic_energy_and_motion": "Li 87%"}, {"frequency_cm-1": 223, "symmetry": "B1", "area_percent_of_strongest": 1, "kinetic_energy_and_motion": "Li 99%"}, {"frequency_cm-1": 230, "symmetry": "E", "area_percent_of_strongest": 2, "kinetic_energy_and_motion": "Li 78%, N 21%"}, {"frequency_cm-1": 260, "symmetry": "A1", "area_percent_of_strongest": 10, "kinetic_energy_and_motion": "Li 90%"}, {"frequency_cm-1": 263, "symmetry": "E", "area_percent_of_strongest": 10, "kinetic_energy_and_motion": "Li 96%"}, {"frequency_cm-1": 265, "symmetry": "B2", "area_percent_of_strongest": 32, "kinetic_energy_and_motion": "Li 70%, N 30%"}, {"frequency_cm-1": 279, "symmetry": "B1", "area_percent_of_strongest": "<1", "kinetic_energy_and_motion": "Li 76%, N 24%"}, {"frequency_cm-1": 305, "symmetry": "E", "area_percent_of_strongest": 6, "kinetic_energy_and_motion": "Li 64%, N 36%; stretches Li–N"}, {"frequency_cm-1": 320, "symmetry": "A1", "area_percent_of_strongest": 8, "kinetic_energy_and_motion": "Li 86%"}, {"frequency_cm-1": 343, "symmetry": "A1", "area_percent_of_strongest": 25, "kinetic_energy_and_motion": "Li 88%; stretches Li–N"}, {"frequency_cm-1": 344, "symmetry": "E", "area_percent_of_strongest": 12, "kinetic_energy_and_motion": "N 51%, Li 49%"}, {"frequency_cm-1": 359, "symmetry": "B1", "area_percent_of_strongest": 26, "kinetic_energy_and_motion": "Li 61%, N 39%; stretches Li–N"}, {"frequency_cm-1": 359, "symmetry": "E", "area_percent_of_strongest": 6, "kinetic_energy_and_motion": "Li 83%, N 17%; stretches Li–N"}, {"frequency_cm-1": 374, "symmetry": "A1", "area_percent_of_strongest": 13, "kinetic_energy_and_motion": "Li 50%, N 50%; stretches Li–N"}, {"frequency_cm-1": 377, "symmetry": "E", "area_percent_of_strongest": 5, "kinetic_energy_and_motion": "Li 87%; stretches Li–N"}, {"frequency_cm-1": 382, "symmetry": "B2", "area_percent_of_strongest": 9, "kinetic_energy_and_motion": "N 57%, Li 43%; stretches Li–N"}, {"frequency_cm-1": 399, "symmetry": "E", "area_percent_of_strongest": 29, "kinetic_energy_and_motion": "Li 82%, N 18%"}, {"frequency_cm-1": 415, "symmetry": "A1", "area_percent_of_strongest": 4, "kinetic_energy_and_motion": "Li 81%, N 19%; stretches Li–N"}, {"frequency_cm-1": 445, "symmetry": "B2", "area_percent_of_strongest": 21, "kinetic_energy_and_motion": "Li 100%; stretches Li–N"}, {"frequency_cm-1": 448, "symmetry": "B1", "area_percent_of_strongest": 4, "kinetic_energy_and_motion": "Li 84%, N 15%; stretches Li–N"}, {"frequency_cm-1": 448, "symmetry": "E", "area_percent_of_strongest": 16, "kinetic_energy_and_motion": "Li 89%"}, {"frequency_cm-1": 452, "symmetry": "E", "area_percent_of_strongest": 6, "kinetic_energy_and_motion": "Li 59%, N 41%; stretches Li–N"}, {"frequency_cm-1": 459, "symmetry": "B1", "area_percent_of_strongest": 1, "kinetic_energy_and_motion": "Li 78%, N 22%"}, {"frequency_cm-1": 475, "symmetry": "B1", "area_percent_of_strongest": "<1", "kinetic_energy_and_motion": "Li 86%"}, {"frequency_cm-1": 483, "symmetry": "E", "area_percent_of_strongest": 6, "kinetic_energy_and_motion": "Li 66%, N 34%"}, {"frequency_cm-1": 521, "symmetry": "B1", "area_percent_of_strongest": 7, "kinetic_energy_and_motion": "Li 82%, N 18%"}, {"frequency_cm-1": 522, "symmetry": "A1", "area_percent_of_strongest": 3, "kinetic_energy_and_motion": "N 66%, Li 34%; stretches Li–N"}, {"frequency_cm-1": 543, "symmetry": "E", "area_percent_of_strongest": 1, "kinetic_energy_and_motion": "Li 95%; stretches Li–N"}, {"frequency_cm-1": 566, "symmetry": "B1", "area_percent_of_strongest": "<1", "kinetic_energy_and_motion": "N 65%, Li 35%"}, {"frequency_cm-1": 570, "symmetry": "B2", "area_percent_of_strongest": 2, "kinetic_energy_and_motion": "Li 100%"}, {"frequency_cm-1": 583, "symmetry": "A1", "area_percent_of_strongest": 100, "kinetic_energy_and_motion": "Li 98%"}, {"frequency_cm-1": 607, "symmetry": "E", "area_percent_of_strongest": 2, "kinetic_energy_and_motion": "Li 87%; stretches Li–N"}, {"frequency_cm-1": 630, "symmetry": "E", "area_percent_of_strongest": 12, "kinetic_energy_and_motion": "Li 97%; stretches Li–N"}, {"frequency_cm-1": 634, "symmetry": "A1", "area_percent_of_strongest": 50, "kinetic_energy_and_motion": "Li 100%; stretches Li–N"}, {"frequency_cm-1": 648, "symmetry": "B1", "area_percent_of_strongest": "<1", "kinetic_energy_and_motion": "Li 99%; stretches Li–N"}], "optical_modes_by_where_symmetry_allows_them": {"Raman": "10B1 + 5B2", "Raman and infrared": "9A1 + 17E", "neither Raman nor infrared": "5A2"}, "mean_electronic_permittivity": 5.48}, "ground_state": {"method": "r²SCAN", "program": "dft", "energy_above_hull_meV_per_atom": 0, "magnetic_order": "none"}, "notes_on_the_results": {"notes": ["In the vibration at 583 cm⁻¹, with the largest move of an atom taken as 0.1 Å, the first-order changes of length include −0.01 to +0.07 Å for Li–N (1.97 to 2.21 Å long, and changing most at 2.12) and −0.10 to −0.02 Å for Li–Te (2.76 to 3.24 Å long, and changing most at 3.18).", "For the three strongest lines, the sites with at least 15% of the kinetic energy are: Li4 (45%), Li3 (32%) and Li2 (20%) in the A1 line at 583 cm⁻¹; Li3 (66%) and Li1 (33%) in the A1 line at 634 cm⁻¹; Li3 (43%), Li1 (24%) and Te (22%) in the E line at 102 cm⁻¹. An element's sites are numbered in the structure's order."]}, "run_times": {"this_property": ["r²SCAN DFPT Γ-point phonons, permittivity and Born charges with their ground state (22 atoms, 75 k-points, further k-points of its own for the field's response): 39 s on 16 vCPUs (AMD EPYC).", "r²SCAN DFPT Raman tensors and χ⁽²⁾ with their ground state (22 atoms, 3×3×3 k-mesh, 4×4×4 k-mesh for the density and further k-points of its own for the field's response): 1.7 min on 16 vCPUs (Intel Xeon).", "Together these used 38 vCPU-minutes."]}}